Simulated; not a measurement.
{"formula": "AgFeSe2", "space_group": "I-42d", "property": "relaxed structure and ground state", "method": {"name": "r²SCAN0", "program": "dft", "in_general": "The crystal is relaxed with density functional theory in a plane-wave PAW code, using r²SCAN0, a hybrid of r²SCAN with a quarter of exact exchange, with spin. DFT starts from a learned potential's guess (PET-MAD or PET-OMat) where that lies near the starting structure, and from the starting structure too where the guess goes far. A few collinear magnetic orders are tried wherever a moment survives, and the relaxation keeps the starting symmetry unless such an order lowers it. All this is at 0 K, for perfectly ordered crystals, without zero-point energy, spin–orbit coupling, a Hubbard U or long-range dispersion forces. Here r²SCAN relaxes each crystal first and searches its magnetic orders. r²SCAN0 then relaxes it again on a coarser k-mesh, and its energy is corrected to the usual mesh by the change that r²SCAN shows between the two. In HSE06, where we tested it, that leaves an error of about 2 meV per atom in an insulator, and up to 20 in a metal. Where both functionals give a crystal no moments and a gap of over 0.15 eV, and r²SCAN shows that the coarser mesh displaces its structure, that is corrected in the same way."}, "caution": "Some of these results are doubtful; see the notes after them.", "structure": {"cell": {"a": 5.972, "c": 11}, "sites": [["Ag", "4a", 0, 0, 0], ["Fe", "4b", 0, 0, 0.5], ["Se", "8d", 0.2887, 0.25, 0.125]], "relaxed_in": "r²SCAN0", "starting_structure": "a calculated one from the Alexandria database", "before_relaxation": {"space_group": "I-42d", "cell": {"a": 5.92, "c": 11.084}, "sites": [["Ag", "4a", 0, 0, 0], ["Fe", "4b", 0, 0, 0.5], ["Se", "8d", 0.2869, 0.25, 0.125]]}}, "values": {"volume_Å3_per_atom": 24.52, "density_g_per_cm3": 5.45, "formation_energy_eV_per_atom": -0.515, "band_gap_eV": 2.83, "least_direct_gap_eV": 2.85, "magnetic_order": "antiferromagnetic", "net_spin_moment_μB_per_formula_unit": 0.0, "largest_atomic_spin_moment_μB": 3.86}, "notes_on_the_results": {"notes": ["Relaxed AgFeSe₂: space group I-42d, 8 atoms in the primitive cell, 24.52 Å³ per atom, 5.45 g/cm³", "Neighbours: Ag has 4 Se at 2.66 Å [AgSe₄ tetrahedron, angles 105 to 118°]. Fe has 4 Se at 2.39 Å [FeSe₄ tetrahedron]. Se has 2 Fe at 2.39 Å (116° apart) and 2 Ag at 2.66 Å.", "Formation energy: −0.515 eV per atom, from fcc Ag (space group Fm-3m), ferromagnetic bcc Fe (space group Im-3m) and trigonal Se (space group P3_121).", "Magnetism: antiferromagnetic, with no net moment. Spins are opposed in all of the Fe–Fe pairs at 4.06 Å. The spins form alternating (001) layers, 2.7 Å apart. The moments within atomic spheres, whose radii are about 0.4 of each atom's shortest bond and so grow with it, are Fe ±3.86 μB. r²SCAN searched the magnetic orders from 11 collinear starts, and its best with opposed spins was then relaxed in r²SCAN0, as were parallel spins. In r²SCAN0 it lies 291 meV per Fe below them. On r²SCAN0's own k-mesh, which can miss the band edges, the parallel state's gap is 1.21 eV, against this one's 2.88. In r²SCAN itself, the best order with opposed spins lies 432 meV per Fe below parallel spins. The parallel state has little or no gap there.", "r²SCAN had relaxed the crystal to 24.02 Å³ per atom.", "In our tests HSE06 gave gaps of over 1 eV to several magnetic chalcogenides of V to Ni that may really be metals. So this one's gap may be false too, and its energy and structure are less sure than usual.", "Band gap (r²SCAN0): 2.83 eV, indirect, from the zone-boundary point k = (0.5, 0.5, 0) to a point near k = (0.58, 0, 0). The least direct gap is 2.85 eV, at the zone-boundary point k = (0.5, 0.5, 0). On this structure r²SCAN's gap is 0.70 eV, from the zone-boundary point k = (0.5, 0.5, 0) to the zone-boundary point k = (0, 0, 1), and its least direct gap is 0.98 eV. Here k is in the reciprocal axes of the conventional cell."], "on_the_method": {"caveats": ["In our tests HSE06 gave gaps of over 1 eV to several magnetic chalcogenides of V to Ni that may really be metals. So this one's gap may be false too, and its energy and structure are less sure than usual."]}}, "run_times": {"this_calculation": ["The learned potential PET-OMat, first guess at the structure, which DFT may not use (8 atoms): 9 s on 4 vCPUs (AMD EPYC).", "r²SCAN single point, 16 runs (8 atoms): from 8 s (200 k-points, light settings) to 33 s (432 k-points, spin-polarised) on 4 vCPUs (AMD EPYC), summing to 3.9 min.", "r²SCAN single point, 4 runs (16 atoms, spin-polarised, light settings): from 16 s (100 k-points) to 37 s (108 k-points) on 16 vCPUs (AMD EPYC), summing to 94 s.", "r²SCAN relaxation, 2 runs (8 atoms, spin-polarised, 5 steps): 9 s (5×5×5 k-mesh) and 10 s (200 k-points) on 16 vCPUs (AMD EPYC).", "r²SCAN0 single point, 3 runs (8 atoms, spin-polarised): from 27 s (32 k-points) to 96 s (75 k-points) on 16 vCPUs (Intel Xeon), summing to 3.4 min.", "PBEsol+U single point (8 atoms, 16 k-points, spin-polarised): 5 s on 4 vCPUs (AMD EPYC).", "r²SCAN0 single point, 2 runs (8 atoms, 75 k-points, spin-polarised): 1.9 to 5.5 min each on 16 vCPUs.", "PBEsol+U single point, 3 runs (8 atoms, 16 k-points, spin-polarised): 6 to 26 s each on 4 vCPUs (AMD EPYC), summing to 40 s.", "PBEsol+U search for the lowest filling of the orbitals (8 atoms, 16 k-points, spin-polarised, light settings): 98 s on 4 vCPUs (AMD EPYC).", "r²SCAN0 relaxation, 2 runs (8 atoms, 75 k-points, spin-polarised, 5 steps): 2.2 to 3.2 min each on 16 vCPUs.", "r²SCAN single point (8 atoms, 432 k-points, spin-polarised): 69 s on 4 vCPUs (AMD EPYC).", "r²SCAN single point with band energies (8 atoms, 200 k-points, bands at 98 k-points, spin-polarised): 36 s on 16 vCPUs (AMD EPYC).", "r²SCAN single point with band energies (8 atoms, 200 k-points, bands at 8 k-points, spin-polarised): 18 s on 4 vCPUs (AMD EPYC).", "r²SCAN0 single point with band energies (8 atoms, 32 k-points, bands at 2 k-points, spin-polarised): 56 s on 16 vCPUs (Intel Xeon).", "Together these used 5.8 vCPU-hours."]}}